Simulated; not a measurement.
{"formula": "Sc6GeAs3P2", "space_group": "C2/m", "property": "plasma frequency and Fermi velocity", "method": {"name": "r²SCAN", "program": "The DFT code and BoltzTraP2 26.3.1", "known_error": "In our tests on 28 metals, its plasma frequencies missed the measured ones by 13% in the median and were mostly too high, most of all in the magnets Fe and FeSn, at 1.7 and 2.6 times the measured."}, "notes": ["BoltzTraP2 interpolated the bands from 614 irreducible k-points. The sums over the Fermi surface are at 300 K, without spin–orbit coupling. The plasma frequency is Drude's, unscreened. All electrons are taken to have one mean free path λ, which isn't calculated. Correlations that make electrons heavier are left out."], "structure": {"cell": {"a": 16.736, "b": 3.816, "c": 7.717, "beta": 103.05}, "sites": [["Sc", "4i", 0.1684, 0, 0.0906], ["Sc", "4i", 0.1693, 0, 0.5794], ["Sc", "4i", 0.4974, 0, 0.7443], ["Ge", "2a", 0, 0, 0], ["As", "2c", 0, 0, 0.5], ["As", "4i", 0.3343, 0, 0.167], ["P", "4i", 0.3327, 0, 0.665]], "relaxed_in": "r²SCAN", "starting_structure": "a calculated one from the Alexandria database"}, "values": {"plasma_frequency_eV": 2.86, "rms_fermi_velocity_1e5_m_per_s": 5.53, "resistivity_times_mean_free_path_1e-16_ohm_m2": 35.4, "lowest_plasma_frequency_eV": 2.54, "highest_plasma_frequency_eV": 3.25, "resistivity_times_mean_free_path_along_best_axis_1e-16_ohm_m2": 26.5, "resistivity_times_mean_free_path_along_worst_axis_1e-16_ohm_m2": 47.2}, "ground_state": {"method": "r²SCAN", "program": "dft", "energy_above_hull_meV_per_atom": 52, "magnetic_order": "none"}, "notes_on_the_results": {"notes": ["The plasma frequency is 3.25 eV along b, 2.75 along [10−1] and 2.54 at 22° from the normal to the ab plane, with a root mean square of 2.86. On their own k-mesh, these sums have 0.20 states per eV and atom at the Fermi level.", "The resistivity times λ is 26.5 × 10⁻¹⁶ Ω m² along b, 38.6 at 3° from [10−1] and 47.2 at 25° from the normal to the ab plane, with a harmonic mean of 35.4."]}, "run_times": {"this_property": ["r²SCAN single point with band energies, 5 runs (12 atoms, 200 k-points): from 10 s (bands at 86 k-points) to 25 s (bands at 614 k-points) on 16 vCPUs (AMD EPYC), summing to 92 s.", "BoltzTraP2, band interpolation and Boltzmann transport, 3 runs (12 atoms, 6 bands): from 4 s (86 irreducible k-points) to 5 s (614 irreducible k-points) on 4 vCPUs (AMD EPYC), summing to 14 s.", "Together these used 25 vCPU-minutes."]}}